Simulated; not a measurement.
{"formula": "RhPt3Cu", "space_group": "P2_1/m", "property": "relaxed structure and formation energy", "method": {"name": "r²SCAN", "program": "dft", "known_error": "On alloys and other crystals with few anions or none in our tests, it missed measured formation enthalpies by 0.05 eV per atom and volumes by 1.5% on average. Its competing phases and elements may have used any of our builds. Put on one zero, their energies agreed within 0.13 meV per atom in nine of ten, but about one magnetic run in fifty ended in another state."}, "notes": ["A learned potential took the relaxation's first steps, and DFT finished it. No distortion of lower symmetry was looked for, except any that an order of spins or orbitals brings, so the crystal may be unstable against one.", "The values with spin–orbit coupling rest on a further run, with no atom moved and the spins started along c. All the others leave it out.", "The hull is built from a list of measured and predicted phases of these elements, in the same method. Most of those were relaxed by a learned potential and then loosely by DFT, which in a few left the potential's cell as it was.", "In our tests the cohesive energies of 22 transition metals missed by 0.4 eV per atom on average, and a compound carries its elements' errors in proportion.", "The states at the Fermi level are averaged over about 0.1 eV.", "A label such as Pt1 counts that element's sites, in the structure's order.", "The formation energy is relative to fcc Rh, fcc Pt and fcc Cu.", "Our list of phases has no other structure of this formula, so none was compared.", "The magnetic orders were compared without spin–orbit coupling, which is strong on Rh, and can change which is lowest.", "r²SCAN can give a metal moments that are too large, or that the real one lacks, and can choose the wrong order."], "caution": "Some of these results are doubtful; see the notes after them.", "values": {"formation_energy_eV_per_atom": -0.025, "energy_above_hull_meV_per_atom": 89, "cohesive_energy_eV_per_atom": 5.3, "band_gap_eV": 0.0, "states_at_fermi_level_per_eV_per_atom": 1.23, "unenhanced_sommerfeld_coefficient_mJ_per_K2_per_mol_of_atoms": 2.89, "density_g_per_cm3": 17.33, "volume_Å3_per_atom": 14.41, "magnetic_order": "ferromagnetic", "kind_of_order_is_decided_in_this_method": false, "net_moment_μB_per_formula_unit": 1.4, "formation_energy_with_spin_orbit_eV_per_atom": -0.023, "band_gap_with_spin_orbit_eV": 0.0, "states_at_fermi_level_with_spin_orbit_per_eV_per_atom": 1.25, "dimensions_of_bonding": 3, "is_polar": false, "nearest_neighbours_Å": {"Rh–Pt": 2.64, "Pt–Cu": 2.66, "Pt–Pt": 2.71}, "neighbours": {"Rh": "8 Pt at 2.64 to 2.75 Å, 2 Cu at 2.69 and 2.72 Å and 2 Rh at 2.76 Å [anticuboctahedron]", "Pt1": "1 Rh at 2.64 Å, 4 Cu (1 at 2.66, 1 at 2.70 and 2 at 2.78 Å) and 7 Pt at 2.72 to 2.79 Å [anticuboctahedron]", "Pt2": "4 Rh (1 at 2.68, 1 at 2.74 and 2 at 2.75 Å), 3 Cu (1 at 2.70 and 2 at 2.77 Å) and 5 Pt at 2.71 to 2.79 Å [anticuboctahedron]", "Pt3": "6 Pt at 2.71 to 2.77 Å, 3 Rh (1 at 2.72 and 2 at 2.74 Å) and 3 Cu (1 at 2.72 and 2 at 2.74 Å) [anticuboctahedron]", "Cu": "10 Pt at 2.66 to 2.78 Å and 2 Rh at 2.69 and 2.72 Å [anticuboctahedron]"}, "shortest_distances_of_other_pairs_Å": {"Cu–Cu": 3.86}, "lowest_mixture_of_other_formulas": [{"formula": "Pt3Cu", "space_group": "Cmmm", "share_of_atoms": 0.667, "formation_energy_eV_per_atom": -0.141, "structure_is_from": "Alexandria"}, {"formula": "Rh5Pt", "space_group": "Cmmm", "share_of_atoms": 0.2, "formation_energy_eV_per_atom": -0.017, "structure_is_from": "Alexandria"}, {"formula": "RhPt2Cu", "space_group": "Cmmm", "share_of_atoms": 0.133, "formation_energy_eV_per_atom": -0.12, "structure_is_from": "Alexandria"}], "energy_above_that_mixture_meV_per_atom": 89}, "structure": {"cell": {"a": 4.691, "b": 4.526, "c": 7.172, "beta": 108.89}, "sites": [["Rh", "2e", 0.131, 0.25, 0.1026], ["Pt", "2e", 0.3311, 0.25, 0.4919], ["Pt", "2e", 0.5399, 0.25, 0.9035], ["Pt", "2e", 0.9412, 0.25, 0.7019], ["Cu", "2e", 0.7327, 0.25, 0.301]], "relaxed_in": "r²SCAN", "before_relaxation": {"source": "a calculated one from the Alexandria database", "space_group": "P2_1/m", "cell": {"a": 4.743, "b": 4.569, "c": 7.233, "beta": 109.12}, "sites": [["Rh", "2e", 0.1339, 0.25, 0.1033], ["Pt", "2e", 0.3325, 0.25, 0.493], ["Pt", "2e", 0.5429, 0.25, 0.9037], ["Pt", "2e", 0.9427, 0.25, 0.7027], ["Cu", "2e", 0.735, 0.25, 0.3012]]}}, "notes_on_the_results": {"notes": ["The magnetic order is undecided, since the lowest states are too close to rank with confidence."]}, "run_times": {"relaxation_and_ground_state": ["The learned potential PET-MAD, first guess at the structure, which DFT may not use (10 atoms): 23 s on 4 vCPUs (AMD EPYC).", "r²SCAN single point, 2 runs (10 atoms): 23 s (72 k-points, spin-polarised) and 27 s (216 k-points, light settings) on 4 vCPUs (Intel Xeon).", "r²SCAN single point, 18 runs: from 7 s (10 atoms, 240 k-points, spin-polarised, light settings) to 34 s (20 atoms, 120 k-points, spin-polarised, light settings) on 16 vCPUs, summing to 5.5 min.", "r²SCAN relaxation, 3 runs: from 9 s (10 atoms, 270 k-points, 4 steps) to 30 s (20 atoms, 140 k-points, spin-polarised, 5 steps) on 16 vCPUs, summing to 64 s.", "r²SCAN single point, 16 runs (spin-polarised, light settings): from 31 s to 4.0 min (both of those: 20 atoms, 120 k-points) on 16 vCPUs, summing to 25 min.", "r²SCAN single point with band energies (10 atoms, 648 k-points, bands at 415 k-points, spin-polarised): 37 s on 16 vCPUs (AMD EPYC).", "r²SCAN single point with density of states (10 atoms, 150 k-points, 1,200-point k-mesh for the density of states, spin-polarised): 20 s on 16 vCPUs (AMD EPYC).", "r²SCAN+SOC single point with density of states (10 atoms, 150 k-points, 1,200-point k-mesh for the density of states): 4.2 min on 16 vCPUs (Intel Xeon).", "Together these used 9.9 vCPU-hours."]}}